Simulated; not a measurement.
{"formula": "MgCo3Si7", "space_group": "R-3c", "property": "optical response and colour of a metal", "method": {"name": "r²SCAN", "program": "dft", "known_error": "In our tests on 21 metals, its reflectance near 633 nm missed the measured one by 4 percentage points in the median, but by 19 to 28 in copper, TiN and AuAl₂, and in an earlier test by 38 in VN."}, "notes": ["The spectrum is that of independent particles, without local fields or spin–orbit coupling. The free electrons' damping isn't calculated, but taken as 0.1 eV. The transitions between bands are smeared by 0.1 eV, and their lifetimes, which would smooth peaks and dips, are left out.", "A reflectance is a flat surface's at normal incidence, and the colour is that of its mirror reflection in daylight. They and ε are means over polarisations. The film is free-standing and has that mean ε, and the sunlight is AM1.5G. The sphere is far smaller than the wavelength, and a value for a range is a mean over photon energy.", "The lowest plasmon is taken as the first energy at which ε₁ rises through zero with an ε₂ under 2, or under 5 if that zero is sharp. The strongest peak of energy loss can lie far higher. Over 8 eV ε₁ often grazes zero, so the plasmon can be many eV wide, and another zero could have counted. Its energy hasn't been tested against measurement.", "The remaining notes are on the crystal's structure and ground state.", "r²SCAN puts the magnetic metals Cr, Fe and Co too low in energy beside many of their compounds, so one that has been made can seem unstable, most of all where that element is among its competing phases."], "structure": {"cell": {"a": 7.161, "c": 18.89}, "sites": [["Mg", "6b", 0, 0, 0], ["Co", "18e", 0.3228, 0, 0.25], ["Si", "6a", 0, 0, 0.25], ["Si", "36f", 0.0136, 0.2108, 0.1368]], "relaxed_in": "r²SCAN", "starting_structure": "a guess, made by putting other elements into another crystal's structure, and relaxing or resizing it with learned potentials"}, "values": {"unscreened_plasma_energy_of_free_electrons_eV": 2.94, "least_unscreened_plasma_energy_over_polarisations_eV": 2.64, "polarisation_of_plasmon_and_onset": "across c", "lowest_plasmon_eV": 20.37, "interband_onset_eV": null, "reflectance_percent": {"450 nm": 50, "550 nm": 52, "633 nm": 50, "650 nm": 49}, "permittivity_at_633_nm": {"ε1": 18, "ε2": 21}, "interband_ε2": {"0.5 eV": 20, "0.75 eV": 10, "1 eV": 13, "1.25 eV": 23, "1.5 eV": 22, "2 eV": 21, "3 eV": 21, "5 eV": 18}, "colour_CIELAB": {"L*": 77, "a*": -2, "b*": 1, "C*": 2}, "sunlight_absorbed_by_an_opaque_piece_percent": 49, "daylight_through_a_10_nm_film_percent": 17, "width_of_hyperbolic_range_eV": 0.0, "absorption_of_a_small_sphere_in_water_um2_per_um3": {"400 to 700 nm": 7.9, "700 to 1350 nm": 3.1}, "mean_interband_ε2_from_800_to_2500_nm": 17}, "ground_state": {"method": "r²SCAN", "program": "dft", "energy_above_hull_meV_per_atom": 112, "magnetic_order": "none"}, "notes_on_the_results": {"notes": ["The free electrons' plasma energy is 2.94 eV (3.1 across c and 2.6 along c). The plasmon is given for light polarised across c, where the crystal conducts best. That polarisation's ε₁ first rises through zero at 0.66 eV, but with an ε₂ of 14 that is too damped to count as a plasmon. The lowest zero that is sharp, or has little loss, is the plasmon at 20.37 eV.", "Up to 8 eV, the mean ε₂ of the transitions between bands has local peaks of 24 at 1.4 eV and 24 at 2.4 eV. For light polarised across c, the ε₂ of the transitions between bands is already over 1 at 0.3 eV, the lowest energy that is looked at, so no onset is given. A clear window, in which it stays under 1 just above the plasmon, is looked for only where the plasmon lies under 5 eV.", "Between 0.5 and 5 eV, a small sphere of it in water absorbs with its most prominent peak at 0.64 eV, where its cross-section for each volume is 4.3 μm² per μm³ and ε is −1.8 + 15i for the polarisation that absorbs most. By 5 eV that cross-section has risen further, to 30. The sphere's plasmon needs ε₁ near −3.5 and a small ε₂.", "From 4.60 eV to 4.74 eV, ε₁ is negative for one polarisation and positive for another, and that is the widest of several such stretches. But to count as hyperbolic it has to be larger in size than ε₂ in both, and no such range is 0.05 eV wide. Within that stretch it comes nearest at 4.68 eV, where ε is −2.0 + 19i across c and 0.19 + 17i along c."]}, "run_times": {"this_property": ["r²SCAN single point with independent-particle optics (22 atoms, 6×6×6 k-mesh, 209 bands, k·p interpolation between the k-points): 34 s on 16 vCPUs (AMD EPYC)."]}}